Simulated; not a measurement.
{"formula": "CuFeO2", "space_group": "R-3m", "property": "relaxed structure and ground state", "method": {"name": "r²SCAN+U (U = 2.5 eV on Fe)", "program": "dft", "in_general": "The crystal is relaxed with density functional theory in a plane-wave PAW code, using r²SCAN+U, with spin. That is r²SCAN, a meta-GGA functional, with Dudarev's U of 1.4 eV on Ti, 1 eV on V, 1 eV on Cr, 1.7 eV on Mn, 2.5 eV on Fe, 2.3 eV on Co, 2.4 eV on Ni, 2.7 eV on Mo and 3 eV on W. DFT starts from a learned potential's guess (PET-MAD or PET-OMat) where that lies near the starting structure, and from the starting structure too where the guess goes far. A few collinear magnetic orders are tried wherever a moment survives, and the relaxation keeps the starting symmetry unless such an order, or an order of the orbitals, lowers it. All this is at 0 K, for perfectly ordered crystals, without zero-point energy, spin–orbit coupling or long-range dispersion forces. Each U acts on the metal's d orbitals, made orthogonal to its neighbours' orbitals. Shinagawa et al. fitted the values to oxides' enthalpies and cathodes' voltages (2026, arXiv:2611.35542), and we refitted V's and Fe's to measured enthalpies, since theirs act on other orbitals and are too strong on these. With a U the d electrons can settle in several states, so the DFT code searches for the lowest within the cell. Where its orbitals have less symmetry than the crystal, the atoms are free to follow. Bonding puts some charge into orbitals that are formally empty, most often under 0.4 of an electron for each orbital and spin, but up to about 0.75 in those that point at the anions around trivalent or tetravalent Mn or Ni. So a d shell's printed occupations add up to more than its ion's count, by about 0.3 for a divalent ion in an oxide, 1 for a trivalent one, 2 for a tetravalent one, and 2 to 4.5 where it is formally empty.", "caveats": ["r²SCAN binds monovalent Cu in oxides too weakly against divalent Cu and the metal, by about 0.1 eV for each Cu atom in our test against measurement. So it makes Cu₂O unstable against CuO and Cu, though the real one is stable.", "The reference energies of O₂, F₂, Cl₂ and each metal with a U, and most values of U, were fitted to measured formation enthalpies, which may have included this crystal's.", "Iron's U was chosen here to suit measured enthalpies, one measured voltage and the measured band gap of Fe₂O₃."]}, "notes": ["r²SCAN binds monovalent Cu in oxides too weakly against divalent Cu and the metal, by about 0.1 eV for each Cu atom in our test against measurement. So it makes Cu₂O unstable against CuO and Cu, though the real one is stable."], "structure": {"cell": {"a": 3.04, "c": 17.134}, "sites": [["Cu", "3a", 0, 0, 0], ["Fe", "3b", 0, 0, 0.5], ["O", "6c", 0, 0, 0.1066]], "relaxed_in": "r²SCAN+U (U = 2.5 eV on Fe)", "starting_structure": "a measured one from the Crystallography Open Database", "before_relaxation": {"space_group": "R-3m", "cell": {"a": 3.035, "c": 17.166}, "sites": [["Cu", "3a", 0, 0, 0], ["Fe", "3b", 0, 0, 0.5], ["O", "6c", 0, 0, 0.104]]}}, "values": {"volume_Å3_per_atom": 11.42, "density_g_per_cm3": 5.5, "formation_energy_eV_per_atom": -1.264, "band_gap_eV": 0.93, "least_direct_gap_eV": 1.04, "magnetic_order": "antiferromagnetic", "net_spin_moment_μB_per_formula_unit": 0.0, "largest_atomic_spin_moment_μB": 3.99}, "measured": ["Measured at an unlisted temperature: a = 3.035 Å and c = 17.166 Å (Solid State Sciences 5, 1239, 2003; COD 1533117). The relaxed volume is 0.1% larger. In the measured cell, the relaxed fractional coordinates put every atom within 0.05 Å of its measured place."], "notes_on_the_results": {"notes": ["Relaxed CuFeO₂: space group R-3m, 4 atoms in the primitive cell, 11.42 Å³ per atom, 5.50 g/cm³", "Neighbours: Cu has 2 O at 1.83 Å (180° apart). Fe has 6 O at 2.03 Å [FeO₆ octahedron, angles 83 to 97°]. O has 1 Cu at 1.83 Å and 3 Fe at 2.03 Å. The shortest Cu–Cu distance is 3.04 Å, Fe–Fe 3.04 Å and Cu–Fe 3.35 Å.", "Formation energy: −1.264 eV per atom, from fcc Cu (space group Fm-3m), Fe's fitted energy and O₂'s fitted energy.", "Magnetism: antiferromagnetic, with no net moment. Spins are opposed in 1/3 of the Fe–Fe pairs at 3.04 Å. The moments within atomic spheres, whose radii are about 0.4 of each atom's shortest bond and so grow with it, are Fe ±3.99; O ±0.26 and ±0.09 μB.", "This is the lowest state found from 11 collinear starts. On the structure relaxed from parallel spins, rougher runs with fewer k-points give the states these energies in meV per Fe, by the share of Fe–Fe pairs that are opposed: this order (1/3 at 3.04 Å and 5/6 at 5.99 Å), −9.0; 1/3 at 3.04 Å and 2/3 at 5.99 Å, −8.1; 1/3 at 3.04 Å and 1/3 at 5.99 Å, −7.4; 1/3 at 3.04 Å and 1/6 at 5.99 Å, −6.5; parallel, 0. With each relaxed and with the full k-points, this state lies 10.0 meV per Fe below parallel spins. The list leaves out further states, from −5.9 up.", "This order strains the crystal by up to 0.2%, which is averaged out in the structure above.", "Occupations of the d shells' natural orbitals, out of 1 for each spin, with U = 2.5 eV on Fe: Fe, majority 1.00 × 3, 0.99 × 2 and minority 0.28, 0.27, 0.09 × 2, 0.07.", "Band gap (r²SCAN+U): 0.93 eV, indirect. The least direct gap is 1.04 eV. That is in the zone of the magnetic cell, which is 4 times as large as the crystal's primitive cell and folds its bands."]}, "run_times": {"this_calculation": ["r²SCAN+U single point, 15 runs (spin-polarised): from 4 s (4 atoms, 256 k-points, light settings) to 27 s (8 atoms, 512 k-points) on 4 vCPUs, summing to 3.9 min.", "r²SCAN+U single point, 3 runs (spin-polarised): from 8 s (8 atoms, 512 k-points) to 30 s (16 atoms, 256 k-points) on 16 vCPUs, summing to 49 s.", "r²SCAN+U relaxation (4 atoms, 400 k-points, spin-polarised, 5 steps): 19 s on 4 vCPUs (Intel Xeon).", "r²SCAN+U relaxation, 3 runs (spin-polarised): from 10 s (8 atoms, 200 k-points, 5 steps) to 14 s (16 atoms, 120 k-points, 5 steps) on 16 vCPUs, summing to 37 s.", "r²SCAN+U single point (4 atoms, 256 k-points, light settings): 7 s on 4 vCPUs (Intel Xeon).", "r²SCAN+U single point with band energies, 3 runs (16 atoms, 256 k-points, spin-polarised): from 34 s (bands at 15 k-points) to 56 s (bands at 205 k-points) on 16 vCPUs, summing to 2.1 min.", "Together these used 74 vCPU-minutes."]}}